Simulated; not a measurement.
{"material": "amorphous La₂Hf₂O₇", "defect": "Nb in place of Hf", "method": "These results are calculated by density functional theory, in the hybrid HSE06 unless a key names another functional. The film is modelled by 6 periodic cells, with no surface, which were chosen from 8 for a low energy and a wide gap. First the learned potential PET-MAD-S 1.6 quenched them from the melt at about 80 K/ps, with springs to keep hot anions from pairing. r²SCAN then aged each by keeping whichever of over 100 local disturbances lowered it, and r²SCAN+rVV10 relaxed it to zero stress. Plain r²SCAN then relaxed its atoms once more. Each site is a random Hf atom of a cell. The film only relaxes about the defect, and isn't melted or annealed with it, so an impurity that was there during growth may be bonded otherwise. Our plane-wave PAW DFT code relaxed each charge at fixed volume and spin, first in r²SCAN (500 eV) from distorted starts and from the neighbouring charges' structures, and then in HSE06 (450 eV) from the best of those, at Γ. Spin–orbit coupling and zero-point motion are left out. Charged cells have Kumagai and Oba's correction, and vertical levels that of Gake et al., both in our own code, with the film's dielectric constants from perturbation theory in r²SCAN, at Γ in one to three of its cells.", "known_error": "In our tests, mostly on vacancies, H and main-group guests in oxides and nitrides, a site's thermodynamic level in HSE06 moved by 0.05 eV in VASP at the same structures (root mean square), by 0.2 in a cell four times as large, and by 0.2 with 60% more starts, which moved a mean of six sites by 0.1. Most hardly moved, and a few by 1 eV or more. Those starts moved HSE06's vertical levels by 0.4 eV, and formation energies in both HSE06 and r²SCAN by 0.2, apart from two sites in Si₃N₄. Where we compared them, HSE06's gaps of such cells lay from about 1.5 eV under measured ones (SiO₂ and AlN) to about 1 over (Nb₂O₅), so whether a level near an edge is in a real film's gap isn't settled.", "check_against_measurements": "In HSE06, eleven vertical levels in amorphous oxides were 0.9 eV from measured absorption, photoemission and detrapping energies (root mean square), which misses our bar of 0.6, though an absorption also has the attraction that these leave out. The error in a change was 1.2 eV, against 2.1 for predicting none. HSE06's thermodynamic levels in two silicate glasses failed against redox potentials in melts: under 80% of pairs were in order, and changes were worse than predicting none. A melt compensates each charge and these cells don't, and the errors follow the defect's charge, by about 1 eV for each unit.", "definitions": "A level is the Fermi level at which two relaxed charges are equal in energy, whatever barrier lies between them. A vertical level keeps the atoms of its first charge, and has no attraction between electron and hole. Each method's edges are its own highest filled and lowest empty levels of the same cell with nothing added. They can be tail states, and they and the film's own traps can lie on the miscoordinated atoms that a fast quench leaves. U is the level at which a charge gains an electron less that at which it loses one. It is given only at sites where every carrier is on or beside the defect, and the spin on the Nb changes in both steps with no bond between anions made or broken, so its mean needn't be the difference of the mean levels. A carrier counts as spread if under about half of it lies in a sphere of 15 atoms' volume. So small a cell can't hold a shallow, hydrogen-like state. A state with no unpaired electron is spin-restricted. Each method has its own state of each charge, which is the lowest that it found, except that one with a spread carrier has to be 0.7 eV lower to count, and one with a carrier trapped elsewhere 0.5 eV. Charges that weren't tried can be lower, as the film itself can trap further carriers. A bond is any contact within 0.45 Å of the covalent radii's sum that no third atom bridges at over 80°. Formation energies have the Fermi level at the method's own valence edge, and exchange atoms with bcc Nb and hcp Hf. They leave out what the glass itself gained, where undoing the defect shows a gain. If the Nb held all the change, its formal valence would be the charge plus 4. An atom's spin or share is that in its Voronoi cell.", "charges_tried": ["+1", "0", "−1"], "site": "1 of 6", "place_angstrom": [9.37, 4.67, 3.54], "bonds_of_the_Hf_that_was_there_in_r2scan": "O at 2.04, O at 2.05, O at 2.08, O at 2.09, O at 2.13, O at 2.15 Å", "the_host_cells_atoms_by_number_of_bonds_in_r2scan": {"Hf": {"6": 19, "7": 1}, "La": {"5": 1, "6": 3, "7": 10, "8": 6}, "O": {"3": 19, "4": 50, "5": 1}}, "structure_before_relaxing_made_from_the_r2scan_host": {"lattice_angstrom": [[11.608, 0.095, 0.041], [0.098, 11.899, -0.053], [0.039, -0.054, 11.783]], "positions_angstrom": {"Hf1": [2.3, 10.76, 7.06], "Hf2": [0.79, 4.84, 4.9], "Hf3": [5.36, 8.16, 6.42], "Hf4": [9.33, 5.96, 0.59], "Hf5": [12.0, 3.34, 2.04], "Hf6": [7.18, 4.64, 6.72], "Hf7": [10.53, 9.94, 8.45], "Hf8": [11.01, 7.3, 10.28], "Hf9": [6.46, 11.43, 2.83], "Hf10": [2.31, 1.45, 9.1], "Hf11": [8.48, 4.21, 9.74], "Hf12": [7.86, 10.2, 6.38], "Hf13": [11.11, 9.93, 4.59], "Hf14": [5.86, 2.86, 3.51], "Hf15": [5.29, 5.91, 8.94], "Hf16": [5.64, 5.4, 0.43], "Hf17": [10.75, 1.04, 11.01], "Hf18": [11.95, 11.83, 1.99], "Hf19": [5.27, 2.53, 9.49], "La20": [11.95, 7.47, 2.62], "La21": [5.07, 8.8, 0.74], "La22": [3.11, 9.66, 3.96], "La23": [3.27, 1.43, 1.13], "La24": [8.85, 1.22, 4.67], "La25": [11.21, 3.37, 7.79], "La26": [3.75, 5.93, 3.11], "La27": [5.24, 10.35, 9.31], "La28": [2.32, 4.95, -1.04], "La29": [9.91, 7.21, 6.02], "La30": [0.83, 1.23, 5.16], "La31": [8.38, 0.95, 8.76], "La32": [7.75, 7.97, 9.56], "La33": [5.32, 0.71, 6.45], "La34": [3.8, 4.11, 6.44], "La35": [8.78, 10.27, 12.15], "La36": [7.78, 2.22, 0.89], "La37": [1.71, 7.23, 7.32], "La38": [1.63, 10.26, 10.71], "La39": [7.38, 8.02, 3.5], "O40": [5.92, 3.92, 1.78], "O41": [-0.69, 1.63, 12.9], "O42": [8.58, 3.53, 7.79], "O43": [11.54, 5.56, 6.75], "O44": [3.67, 5.67, 0.75], "O45": [4.19, 15.46, 3.96], "O46": [1.38, 4.94, 2.91], "O47": [5.87, 10.18, 6.88], "O48": [4.84, 4.4, 10.46], "O49": [3.82, 1.71, 10.62], "O50": [5.62, 1.35, 1.9], "O51": [7.48, 5.73, 8.66], "O52": [8.1, 0.23, 2.09], "O53": [2.48, 5.85, 5.37], "O54": [5.7, 3.97, 8.1], "O55": [7.17, 2.68, 10.26], "O56": [1.06, -1.17, 5.42], "O57": [7.46, 10.51, 4.42], "O58": [8.72, 0.52, 11.18], "O59": [1.48, 3.27, 9.17], "O60": [9.97, 2.69, 9.98], "O61": [3.13, 11.29, 8.85], "O62": [11.04, 11.21, 0.35], "O63": [1.2, 12.61, 10.5], "O64": [1.77, 3.29, 0.6], "O65": [10.79, 6.0, 4.16], "O66": [0.92, 9.56, 8.04], "O67": [3.4, 5.74, 8.36], "O68": [8.04, 3.09, 3.33], "O69": [9.97, 9.96, 6.36], "O70": [3.36, 8.91, 6.64], "O71": [5.82, 6.83, 1.88], "O72": [8.41, 5.35, 5.27], "O73": [10.23, 4.37, 1.59], "O74": [0.47, -2.08, 2.81], "O75": [10.11, 7.82, 8.42], "O76": [3.9, 2.15, 7.91], "O77": [10.5, -0.09, 9.21], "O78": [8.98, 7.74, 11.55], "O79": [10.99, 9.3, 10.36], "O80": [1.21, 6.81, 9.69], "O81": [12.95, 1.63, 2.8], "O82": [5.53, 7.96, 8.49], "O83": [10.8, 11.91, 3.81], "O84": [3.54, 11.6, 5.65], "O85": [11.29, 6.77, 0.47], "O86": [1.33, 0.75, 7.48], "O87": [7.07, 9.62, 1.88], "O88": [7.77, 0.34, 6.58], "O89": [7.76, 4.86, -0.12], "O90": [0.42, 8.12, 5.25], "O91": [6.01, 0.71, 8.83], "O92": [3.73, 9.47, 10.88], "O93": [9.95, 5.5, 10.23], "O94": [1.49, 3.3, 5.99], "O95": [6.71, 9.75, -0.85], "O96": [11.01, 3.4, 4.01], "O97": [6.22, 1.01, 4.32], "O98": [8.61, 6.21, 2.43], "O99": [5.6, 6.07, 6.63], "O100": [8.39, 10.16, 8.48], "O101": [2.1, 11.41, 1.05], "O102": [6.24, 3.32, 5.58], "O103": [7.49, 8.18, 6.09], "O104": [-1.85, 8.52, 3.77], "O105": [2.62, 7.84, 2.62], "O106": [5.87, 6.81, 10.77], "O107": [10.42, 1.79, 6.3], "O108": [4.63, 10.61, 2.49], "O109": [5.01, 8.07, 4.44], "Nb110": [9.37, 4.67, 3.54]}}, "gap_in_hse06_ev": 5.25, "gap_in_r2scan_ev": 4.15, "levels": [{"charges": "+1/0", "above_valence_edge_in_hse06_ev": 3.77, "below_conduction_edge_in_hse06_ev": 1.48, "above_valence_edge_in_r2scan_ev": 3.13}, {"charges": "0/−1", "above_valence_edge_in_hse06_ev": 4.33, "below_conduction_edge_in_hse06_ev": 0.92, "above_valence_edge_in_r2scan_ev": 3.53}], "vertical_levels": [{"from_charge": "+1", "to_charge": "0", "above_valence_edge_in_hse06_ev": 4.89, "below_conduction_edge_in_hse06_ev": 0.36}, {"from_charge": "0", "to_charge": "+1", "above_valence_edge_in_hse06_ev": 2.55, "below_conduction_edge_in_hse06_ev": 2.7}, {"from_charge": "−1", "to_charge": "0", "above_valence_edge_in_hse06_ev": 3.05, "below_conduction_edge_in_hse06_ev": 2.2}], "u_by_charge_in_hse06_ev": {"0": 0.56}, "states_in_hse06": [{"charge": "+1", "unpaired_electrons": 0, "lowest_of_the_charges_tried_at_fermi_levels": "below 3.77 eV", "formation_energy_in_r2scan_ev": 0.21, "correction_included_in_hse06_ev": 0.0, "bonds_of_the_added_Nb": "O at 1.95, O at 1.96, O at 1.97, O at 1.99, O at 1.99, O at 2.07 Å", "unpaired_electrons_tried_in_either_method": [0], "starts": {"HSE06": 1, "r²SCAN": 6}, "largest_force_ev_per_angstrom": 0.023, "relaxed_positions_of_atoms_that_moved_over_0.15_angstrom": {"O96": [10.86, 3.45, 3.99]}}, {"charge": "0", "unpaired_electrons": 1, "carriers": "on or beside the defect", "lowest_of_the_charges_tried_at_fermi_levels": "above 3.77 eV and below 4.33 eV", "formation_energy_in_r2scan_ev": 3.34, "bonds_of_the_added_Nb": "O at 1.97, O at 2.01, O at 2.03, O at 2.09, O at 2.15, O at 2.18 Å", "atoms_with_most_spin": [{"atom": "Nb110", "spin": 0.75}], "unpaired_electrons_tried_in_either_method": [1], "starts": {"HSE06": 1, "r²SCAN": 8}, "largest_force_ev_per_angstrom": 0.037}, {"charge": "−1", "unpaired_electrons": 2, "carriers": "on or beside the defect", "lowest_of_the_charges_tried_at_fermi_levels": "above 4.33 eV", "formation_energy_in_r2scan_ev": 6.87, "correction_included_in_hse06_ev": 0.15, "bonds_of_the_added_Nb": "O at 2.04, O at 2.14, O at 2.15, O at 2.15, O at 2.18, O at 2.21 Å", "atoms_with_most_spin": [{"atom": "Nb110", "spin": 1.38}], "other_minima": [{"uncorrected_energy_over_this_in_hse06_ev": 0.43, "unpaired_electrons": 0}], "unpaired_electrons_tried_in_either_method": [0, 2], "starts": {"HSE06": 2, "r²SCAN": 10}, "largest_force_ev_per_angstrom": 0.023, "relaxed_positions_of_atoms_that_moved_over_0.15_angstrom": {"La24": [8.88, 1.43, 4.7], "O40": [5.75, 3.88, 1.72], "O68": [7.93, 3.09, 3.19], "O96": [11.18, 3.35, 4.02]}}]}